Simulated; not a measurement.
{"formula": "RbTlCoO3", "space_group": "P-1", "property": "band gap", "method": {"name": "HSE06, without phonons or spin–orbit coupling, but for the values that name the coupling", "program": "dft", "known_error": "In our tests on 44 magnetic insulators of 3d metals, HSE06 missed the measured gap, mostly an edge of absorption, by 0.7 eV on average, and was usually too wide."}, "notes": ["Whether the gap is direct is judged in the zone of the magnetic cell, which is twice as large as the crystal's primitive cell and folds its bands.", "That is with the moments along c, and is only an estimate, since a magnet's band edges may be other states in the two methods.", "The remaining notes are on the crystal's structure and ground state.", "r²SCAN+U can choose the wrong magnetic order, or give one to a crystal that really has none."], "values": {"band_gap_eV": 1.43, "gap_type": "indirect, but nearly direct", "least_direct_gap_eV": 1.46, "band_gap_with_spin_orbit_eV": 1.43, "sizes_of_the_largest_moments_within_atomic_spheres_μB": {"Co": 2.46}}, "structure": {"cell": {"a": 3.447, "b": 6.804, "c": 9.51, "alpha": 73.57, "beta": 88.67, "gamma": 89.96}, "sites": [["Rb", "2i", 0.2354, 0.1609, 0.3017], ["Tl", "2i", 0.2584, 0.3695, 0.6479], ["Co", "2i", 0.2472, 0.8547, 0.0764], ["O", "2i", 0.2197, 0.585, 0.2127], ["O", "2i", 0.2586, 0.0331, 0.8689], ["O", "2i", 0.2752, 0.7071, 0.4877]], "relaxed_in": "r²SCAN+U (U = 2.3 eV on Co)", "starting_structure": "a calculated one from the Alexandria database"}, "ground_state": {"method": "r²SCAN+U", "program": "dft", "energy_above_hull_meV_per_atom": 94, "band_gap_eV": 0.77, "band_gap_with_spin_orbit_eV": 0.76, "magnetic_order": "antiferromagnetic"}, "notes_on_the_results": {"notes": ["Spin–orbit coupling doesn't change the gap in r²SCAN+U on this structure, and so is taken not to change HSE06's.", "The remaining notes are on the crystal's structure and ground state.", "The crystal's relaxation began in space group P2_1/m with 12 atoms in the primitive cell, and didn't keep that symmetry."]}, "run_times": {"this_property": ["HSE06 single point with band energies (24 atoms, 18 k-points, bands at 6 k-points, spin-polarised): 77 s on 16 vCPUs (Intel Xeon)."]}}